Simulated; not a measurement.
{"property": "how strain changes a hop's barrier", "host": "zircon-type ZrSiO4", "formula": "ZrSiO4", "defect": "an interstitial K", "symbol": "K_i", "method": "Plane-wave PAW DFT, in a supercell of 180 sites with one k-point away from Γ, Gaussian smearing of 0.01 eV and no symmetry, at 0 K and without vibrations, dispersion or spin–orbit coupling. The starts are the lowest form and the highest saddle of the lowest path for long-range travel that a search with elastic bands had found in r²SCAN, without strain and with an older build. r²SCAN relaxed the atoms to 0.005 eV/Å without strain, and to 0.01 at each strain of the series. The saddle, to twice those forces, came from a minimum-mode search that tested its curvature and order once but not its ends, and was mostly followed by relaxations across that mode and our own Newton steps along it. HSE06 and PBEsol each moved the atoms again, without strain. Each method has its own lattice and elastic constants, and its cutoff's middle is 570 eV in r²SCAN, 510 eV in HSE06 and 510 eV in PBEsol. Each relaxed cell was searched for lower electronic states. A strained one starts from the unstrained structure and magnetic order, so another form may come lower under strain. Dipoles come from the stress less the perfect supercell's, averaged over the defect's own symmetry. Charged formation energies have Kumagai and Oba's correction, with r²SCAN's static permittivity and its slope in the strain. Their dipoles take the band edge's own slope, in place of the program's estimated offset. A barrier is a plain difference of energies.", "known_error": "This kind missed its check against measurements. The main methods missed five measured migration volumes, all small, by 93% of their mean size on average. Only one was in a host with a gap, germanium, where r²SCAN has the right sign but over twice the size. No saddle's anisotropy was checked. A migration volume can depend on the supercell's size, mostly in oxides and Ge. In r²SCAN a larger supercell changed 13 of 77 migration volumes by over 10% and 0.5 Å³, with a median of 19% among those. Ten of them were among the 32 in oxides, and two among the five in Ge.", "definitions": "Strain and stress are positive in tension. The conventional cell's a lies along x and its b in the plane of x and y, and tensors are listed as xx, yy, zz, yz, xz and xy. The elastic dipole is minus the formation energy's slope in the strain, with the atoms' chemical potentials fixed. The relaxation volume is that energy's slope in the pressure, where 1 Å³ is 6.24 meV/GPa. It's the crystal's change of volume at a fixed number of sites. An atom's listed neighbours are only its nearest, and may leave out bonds that are over about a tenth longer. A charged defect's values depend on where its electrons go, and have the Fermi level tied to the valence band's top unless they name the conduction band. Where a strain splits either edge, dipoles and slopes take its mean. The barrier is the saddle's energy over the lowest form's, which needn't lie beside it, and leaves out the defect's formation. The migration dipole is the saddle's less the mean over the lowest form's orientations, and a positive migration volume means that pressure raises the barrier. Under biaxial strain the crystal is a film on the named plane with a free face, and under uniaxial stress a bar along the named direction with free sides, both by linear elasticity. Slopes are for the printed orientation under each equivalent plane or direction. The series takes at each sign the one that lowers the energy most, as if the defect could turn, and does so for the form and the saddle separately, so it gives the easiest copy of this hop, which needn't be enough for long-range travel. The barrier's slopes hold only while a strain splits the lowest form's orientations by less than kT.", "notes": ["This charge needn't be the stable one at a given Fermi level.", "Without strain, one such path runs only along one line, or any equivalent one, and the search found none as low that spreads further."], "host_crystal": {"space_group": "I4_1/amd", "a_b_c_Å": {"r²SCAN": [6.623, 6.623, 5.988], "HSE06": [6.616, 6.616, 5.966], "PBEsol": [6.616, 6.616, 5.976]}, "volume_per_atom_Å3": {"r²SCAN": 10.94, "HSE06": 10.88, "PBEsol": 10.9}, "bulk_modulus_GPa": {"r²SCAN": 223, "HSE06": 223, "PBEsol": 217}, "elastic_constants_in_r²SCAN_GPa": {"C11": 417, "C12": 66, "C13": 154, "C33": 480, "C44": 110, "C66": 49}, "band_gap_eV": {"r²SCAN": 5.24, "HSE06": 6.49, "PBEsol": 4.7}, "gap_under_pressure_meV_per_GPa": {"r²SCAN": 27.6, "HSE06": 27.5, "PBEsol": 25.8}}, "lowest_form": {"charge": 1, "net_spin_μB": 0, "structure_in_r²SCAN": {"point_group_within_0.1_Å": "2", "in_words": "One K lies between the sites, with 4 O at 2.25 to 2.26 Å, 2 O at 2.54 Å, 1 Si at 2.61 Å, 1 Zr at 2.66 Å, 2 Si at 2.89 to 2.90 Å, 2 O at 2.91 to 2.92 Å and 2 Zr at 2.94 Å. The host's other largest moves are O by 0.47 Å, O by 0.46 Å, O by 0.35 Å and O by 0.34 Å.", "nearest_atoms_Å": ["K 0.00 0.00 0.00", "O 2.15 -0.46 -0.45", "O -0.47 2.15 0.46", "O -1.93 -0.56 -1.04", "O -0.56 -1.92 1.05", "O 1.67 0.49 1.85", "O 0.49 1.68 -1.84", "Si -1.84 -1.84 0.01", "Zr 1.88 1.89 0.01", "Si 1.84 -1.66 -1.49", "Si -1.67 1.83 1.50", "O 0.49 -1.55 -2.41", "O -1.56 0.49 2.43", "Zr -1.72 1.84 -1.52", "Zr 1.83 -1.72 1.53"]}, "Bader_charges_and_volumes_in_r²SCAN": "K +0.71 e and 12.0 Å³; the perfect host's O -1.52 e and 13.3 Å³; the perfect host's Si +3.32 e and 2.8 Å³; the perfect host's Zr +2.77 e and 9.6 Å³", "elastic_dipole_eV": {"r²SCAN": [25.6, 25.6, 7.9, 1.0, -1.0, 0.8], "HSE06": [26.1, 26.1, 8.3, 1.0, -1.0, 0.7], "PBEsol": [23.3, 23.3, 7.9, 1.1, -1.1, 0.7]}, "relaxation_volume_Å3": {"r²SCAN": 15.7, "HSE06": 16.2, "PBEsol": 14.8}, "relaxation_volume_with_the_Fermi_level_at_the_conduction_band_Å3": {"r²SCAN": 20.1, "HSE06": 20.6, "PBEsol": 19.0}}, "saddle": {"charge": 1, "net_spin_μB": 0, "structure_in_r²SCAN": {"point_group_within_0.1_Å": "2", "in_words": "One K lies between the sites, with 6 O at 2.22 to 2.43 Å, 2 Si at 2.65 Å and 2 Zr at 2.75 Å. The host's other largest moves are O by 0.51 Å and O by 0.51 Å.", "nearest_atoms_Å": ["K 0.00 0.00 0.00", "O -2.14 -0.51 0.30", "O 2.14 -0.50 -0.31", "O 0.46 1.97 1.17", "O -0.47 1.97 -1.18", "O 0.54 -1.61 1.73", "O -0.53 -1.60 -1.74", "Si -1.87 -1.72 -0.77", "Si 1.87 -1.72 0.76", "Zr 1.80 1.94 -0.77", "Zr -1.81 1.93 0.76"]}, "Bader_charges_and_volumes_in_r²SCAN": "K +0.71 e and 12.0 Å³", "elastic_dipole_eV": {"r²SCAN": [26.7, 26.7, 8.4, 0.0, 2.9, 0.0], "HSE06": [27.1, 27.2, 8.8, 0.0, 2.8, 0.0], "PBEsol": [24.5, 24.2, 8.4, 0.0, 3.0, 0.0]}, "relaxation_volume_Å3": {"r²SCAN": 16.4, "HSE06": 16.9, "PBEsol": 15.5}, "relaxation_volume_with_the_Fermi_level_at_the_conduction_band_Å3": {"r²SCAN": 20.8, "HSE06": 21.3, "PBEsol": 19.6}}, "hop": {"largest_moves_between_its_ends": "K by (0.1, 0.0, 1.6) Å", "barrier_eV": {"r²SCAN": 0.05, "HSE06": 0.03, "PBEsol": 0.03}, "migration_dipole_eV": {"r²SCAN": [1.1, 1.1, 0.5, 0.0, 2.9, 0.0], "HSE06": [1.0, 1.2, 0.5, 0.0, 2.8, 0.0], "PBEsol": [1.2, 0.9, 0.4, 0.0, 3.0, 0.0]}, "migration_volume_Å3": {"r²SCAN": 0.7, "HSE06": 0.7, "PBEsol": 0.7}, "slopes_of_the_barrier": {"meV_per_%_of_biaxial_strain": {"(0 0 1)": {"r²SCAN": -19, "HSE06": -19, "PBEsol": -18}}, "meV_per_%_of_strain_under_uniaxial_stress": {"[1 0 0], [0 1 0]": {"r²SCAN": -9, "HSE06": -9, "PBEsol": -8}}}, "classical_rates_with_an_assumed_prefactor_of_1e13_per_s": {"at_400_°C": "A method's barrier is under 3 kT, so such a rate doesn't apply."}}, "agreement_of_the_methods": "Each of the defect's volumes and slopes has 3 methods. Of the 7 that aren't close to zero, they agree on every sign, and their range is a median 8% of the largest size.", "series_in_r²SCAN": {"hydrostatic_pressure": {"volume_change_%": [-1.5, 0.0, 1.5], "pressure_GPa": [3.48, 0.0, -3.21], "lowest_form": {"mean_distance_from_K_to_its_4_nearest_O_Å": [2.246, 2.254, 2.263]}, "saddle": {"mean_distance_from_K_to_its_6_nearest_O_Å": [2.317, 2.327, 2.339]}, "barrier_eV": [0.063, 0.048, 0.034]}, "biaxial_strain_on_(0 0 1)": {"strain_%": [-2.0, -1.0, 0.0, 1.0, 2.0], "stress_GPa": [-8.51, -4.05, 0.0, 3.64, 6.89], "volume_change_per_unit_strain": 1.36, "lowest_form": {"mean_distance_from_K_to_its_4_nearest_O_Å": [2.235, 2.244, 2.254, 2.267, 2.282]}, "saddle": {"mean_distance_from_K_to_its_6_nearest_O_Å": [2.305, 2.315, 2.327, 2.341, 2.356]}, "barrier_eV": [0.09, 0.068, 0.048, 0.03, 0.013]}, "uniaxial_stress_along_[1 0 0]_unless_another_is_named": {"strain_%": [-1.0, 0.0, 1.0], "stress_GPa": [-3.81, 0.0, 3.53], "volume_change_per_unit_strain": 0.65, "lowest_form": {"mean_distance_from_K_to_its_4_nearest_O_Å": [2.25, 2.254, 2.261]}, "saddle": {"direction": ["[0 1 0]", null, "[1 0 0]"], "mean_distance_from_K_to_its_6_nearest_O_Å": [2.319, 2.327, 2.33]}, "barrier_eV": [0.054, 0.048, 0.041]}}, "run_times": ["r²SCAN relaxation and search for lower states of the perfect supercell, in the DFT code (180 atoms): 416 s on 8 vCPUs (AMD EPYC).", "r²SCAN relaxation and search for lower states, in the DFT code (181 atoms): 418 s on 8 vCPUs (AMD EPYC 9755).", "r²SCAN relaxations and searches for lower states under strain of the perfect supercell, in the DFT code, 4 runs (180 atoms): 612 to 976 s each on 8 vCPUs (AMD EPYC).", "r²SCAN relaxations and searches for lower states under strain, in the DFT code (181 atoms): 2,661 s on 8 vCPUs (AMD EPYC 9755).", "r²SCAN saddle search and search for lower states, in the DFT code (181 atoms): 1,171 s on 8 vCPUs (AMD EPYC 9755).", "r²SCAN saddle searches and searches for lower states under strain, in the DFT code (181 atoms): 3,080 s on 8 vCPUs (AMD EPYC 9755).", "HSE06 relaxation and search for lower states of the perfect supercell, in the DFT code (180 atoms): 40 s on one H100.", "HSE06 relaxation and search for lower states, in the DFT code (181 atoms): 35 s on one H100.", "HSE06 saddle search and search for lower states, in the DFT code (181 atoms): 36 s on one H100.", "PBEsol relaxation and search for lower states of the perfect supercell, in the DFT code (180 atoms): 130 s on 8 vCPUs (AMD EPYC).", "PBEsol relaxation and search for lower states, in the DFT code (181 atoms): 182 s on 8 vCPUs (AMD EPYC 9755).", "PBEsol saddle search and search for lower states, in the DFT code (181 atoms): 142 s on 8 vCPUs (AMD EPYC 9755)."]}